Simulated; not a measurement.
{"material": "amorphous Si₂N₂O", "defect": "F in place of N", "method": "These results are calculated by density functional theory, in the hybrid HSE06 unless a key names another functional. The film is modelled by 6 periodic cells, with no surface, which were chosen from 32 for a low energy, a wide gap and few dangling bonds. First the learned potential PET-MAD-S 1.6 quenched 1 from the melt at about 60 K/ps, with springs to keep hot anions from pairing; learned NEP potentials quenched 5 from the melt at about 4 K/ps and a chosen density, with springs against gas molecules, and the learned PET-MAD-S 1.6 annealed those. r²SCAN then aged each by keeping whichever of over 100 local disturbances lowered it, and r²SCAN+rVV10 relaxed it to zero stress. Plain r²SCAN then relaxed its atoms once more. Each site is a random N atom of a cell. The film only relaxes about the defect, and isn't melted or annealed with it, so an impurity that was there during growth may be bonded otherwise. Our plane-wave PAW DFT code relaxed each charge at fixed volume and spin, first in r²SCAN (500 eV) from distorted starts and from the neighbouring charges' structures, and then in HSE06 (450 eV) from the best of those, at the k-point (¼, ¼, ¼), with Γ too for the band edges. Spin–orbit coupling and zero-point motion are left out. Charged cells have Kumagai and Oba's correction, and vertical levels that of Gake et al., both in our own code, with the film's dielectric constants from perturbation theory in r²SCAN, at Γ in one to three of its cells. A carrier that is trapped away from the defect gets a point charge of its own, even in a neutral cell. Where such a neutral has one pair and no spin, the defect's point charge is shifted by the dipole of the ions' moves. With a distant carrier the correction is rough, and can be off by more than the error stated below.", "known_error": "In our tests, mostly on vacancies, H and main-group guests in oxides and nitrides, a site's thermodynamic level in HSE06 moved by 0.05 eV in VASP at the same structures (root mean square), by 0.2 in a cell four times as large, and by 0.2 with 60% more starts, which moved a mean of six sites by 0.1. Most hardly moved, and a few by 1 eV or more. Those starts moved HSE06's vertical levels by 0.4 eV, and formation energies in both HSE06 and r²SCAN by 0.2, apart from two sites in Si₃N₄. Where we compared them, HSE06's gaps of such cells lay from about 1.5 eV under measured ones (SiO₂ and AlN) to about 1 over (Nb₂O₅), so whether a level near an edge is in a real film's gap isn't settled.", "check_against_measurements": "We found no measured level of an identified defect in an amorphous nitride. In HSE06, eleven vertical levels in amorphous oxides were 0.9 eV from measured absorption, photoemission and detrapping energies (root mean square), which misses our bar of 0.6, though an absorption also has the attraction that these leave out. The error in a change was 1.2 eV, against 2.1 for predicting none. HSE06's thermodynamic levels in two silicate glasses failed against redox potentials in melts: under 80% of pairs were in order, and changes were worse than predicting none. A melt compensates each charge and these cells don't, and the errors follow the defect's charge, by about 1 eV for each unit.", "warnings": ["Some of these results are doubtful; see the notes after them."], "definitions": "A level is the Fermi level at which two relaxed charges are equal in energy, whatever barrier lies between them. A vertical level keeps the atoms of its first charge, and has no attraction between electron and hole. Each method's edges are its own highest filled and lowest empty levels of the same cell with nothing added. They can be tail states, and they and the film's own traps can lie on the miscoordinated atoms that a fast quench leaves. U is the level at which a charge gains an electron less that at which it loses one. It is given only at sites where every carrier is on or beside the defect, so its mean needn't be the difference of the mean levels. A carrier counts as spread if under about half of it lies in a sphere of 15 atoms' volume. So small a cell can't hold a shallow, hydrogen-like state. A state with no unpaired electron is spin-restricted. Each method has its own state of each charge, which is the lowest that it found before any correction, except that one with a spread carrier has to be 0.7 eV lower to count, and one with a carrier trapped elsewhere 0.5 eV. Charges that weren't tried can be lower, as the film itself can trap further carriers. A bond is any contact within 0.45 Å of the covalent radii's sum that no third atom bridges at over 80°. But two cations, or two anions, that have two N or O neighbours in common count as bonded only if they share a filled orbital near the gap. Formation energies have the Fermi level at the method's own valence edge, and exchange atoms with F₂ molecules and N₂ molecules. They leave out what the glass itself gained, where undoing the defect shows a gain. An atom's spin or share is that in its Voronoi cell. Where a state lists contacts between the film's cations, two that have an N or O neighbour in common appear only if they share a filled orbital near the gap. A real bond can be missing from that list.", "charges_tried": ["+2", "+1", "0", "−1"], "site": "4 of 6", "place_angstrom": [4.57, 0.67, 7.57], "bonds_of_the_N_that_was_there_in_r2scan": "Si at 1.67, Si at 1.69, Si at 1.78 Å", "the_host_cells_atoms_by_number_of_bonds_in_r2scan": {"N": {"2": 1, "3": 42, "4": 1}, "O": {"2": 21, "3": 1}, "Si": {"4": 43, "5": 1}}, "structure_before_relaxing_made_from_the_r2scan_host": {"lattice_angstrom": [[10.914, -0.054, 0.13], [-0.053, 10.966, 0.241], [0.13, 0.241, 10.804]], "positions_angstrom": {"N1": [7.07, 7.89, 7.65], "N2": [8.35, 8.56, 3.06], "N3": [9.15, 5.31, 3.82], "N4": [4.66, 2.95, 1.29], "N5": [0.16, 7.31, 9.92], "N6": [0.18, 7.77, 3.77], "N7": [9.4, 1.36, 2.13], "N8": [4.72, 7.59, 9.45], "N9": [7.15, 4.11, 5.3], "N10": [1.96, 6.48, 0.44], "N11": [10.13, 6.5, 1.86], "N12": [2.48, 6.41, 8.42], "N13": [0.32, 10.53, 9.38], "N14": [7.04, 9.57, 5.29], "N15": [10.69, 0.41, 7.08], "N16": [4.58, 2.88, 9.33], "N17": [0.65, 8.8, 1.21], "N18": [1.11, 5.06, 3.79], "N19": [6.7, 1.43, 5.86], "N20": [6.26, 9.37, 9.93], "N21": [10.74, 10.15, 3.73], "N22": [9.74, 8.45, 8.15], "N23": [2.72, 9.41, 2.91], "N24": [6.81, 4.29, 10.28], "N25": [9.08, 0.67, 4.9], "N26": [0.22, 2.04, 4.36], "N27": [8.83, 8.58, 10.92], "N28": [4.14, 2.86, 6.56], "N29": [2.09, 1.67, 8.58], "N30": [4.63, 4.91, 4.65], "N31": [6.81, 4.12, 2.55], "N32": [9.22, 5.74, 6.67], "N33": [9.28, 2.9, 6.58], "N34": [4.42, 7.42, 1.33], "N35": [1.86, 0.17, 0.3], "N36": [9.03, 4.03, 0.93], "N37": [4.16, 11.0, 5.42], "N38": [3.83, 0.69, 2.48], "N39": [4.1, 5.25, 10.42], "N40": [7.07, 0.14, 3.15], "N41": [5.15, 9.08, 3.41], "N42": [2.75, 3.19, 3.56], "N43": [4.99, 5.14, 7.8], "O44": [4.12, 9.87, 0.55], "O45": [9.26, 8.27, 5.68], "O46": [2.71, 5.19, 6.16], "O47": [7.08, 1.91, 0.96], "O48": [8.5, 10.62, 9.13], "O49": [2.2, 10.32, 7.25], "O50": [0.53, 4.55, 7.42], "O51": [0.39, 3.21, 2.02], "O52": [0.66, 7.03, 6.59], "O53": [3.16, 6.91, 3.8], "O54": [2.4, 3.08, 10.89], "O55": [7.64, 10.5, 0.95], "O56": [7.62, 6.35, 1.67], "O57": [9.33, 3.99, 8.99], "O58": [6.92, 3.19, 7.84], "O59": [5.27, 2.46, 3.88], "O60": [7.24, 6.82, 5.12], "O61": [8.61, 6.26, 9.69], "O62": [4.64, 9.01, 7.33], "O63": [10.91, 2.27, 10.65], "O64": [2.31, 8.95, 9.78], "O65": [3.49, 5.1, 2.18], "Si66": [10.14, 1.57, 5.9], "Si67": [4.92, 8.69, 10.79], "Si68": [10.18, 0.81, 3.57], "Si69": [3.12, 10.66, 1.51], "Si70": [9.83, 4.28, 7.47], "Si71": [10.1, 2.67, 1.21], "Si72": [4.06, 10.4, 3.85], "Si73": [8.49, 4.71, 10.17], "Si74": [4.24, 4.56, 6.29], "Si75": [7.34, 8.14, 6.09], "Si76": [5.95, 3.99, 4.05], "Si77": [0.45, 7.12, 0.78], "Si78": [3.76, 2.05, 8.1], "Si79": [3.02, 5.13, 3.75], "Si80": [7.46, 0.29, 4.84], "Si81": [9.49, 7.61, 9.65], "Si82": [1.08, 3.31, 3.5], "Si83": [1.27, 9.93, 10.63], "Si84": [4.96, 1.43, 6.0], "Si85": [6.85, 9.4, 3.58], "Si86": [3.91, 3.59, 10.72], "Si87": [3.82, 10.33, 7.02], "Si88": [7.53, 2.85, 6.39], "Si89": [4.01, 2.37, 2.79], "Si90": [1.83, 7.37, 9.63], "Si91": [4.12, 6.09, 8.93], "Si92": [8.19, 5.49, 5.26], "Si93": [9.91, 10.19, 8.44], "Si94": [7.82, 0.76, 1.75], "Si95": [9.74, 8.76, 4.12], "Si96": [0.96, 9.08, 2.88], "Si97": [5.79, 8.5, 8.45], "Si98": [8.3, 4.97, 2.28], "Si99": [8.69, 7.56, 1.66], "Si100": [5.88, 3.93, 8.82], "Si101": [3.5, 6.02, 0.91], "Si102": [1.57, 5.78, 7.13], "Si103": [6.31, 3.32, 1.07], "Si104": [1.55, 1.88, 10.25], "Si105": [3.93, 7.98, 2.88], "Si106": [10.0, 7.32, 6.88], "Si107": [7.79, 9.88, 10.4], "Si108": [1.26, 0.34, 7.84], "Si109": [10.73, 6.05, 3.49], "F110": [4.57, 0.67, 7.57]}}, "gap_in_hse06_ev": 4.78, "gap_in_r2scan_ev": 3.81, "levels": [{"charges": "+2/+1", "above_valence_edge_in_hse06_ev": 2.0, "below_conduction_edge_in_hse06_ev": 2.77, "above_valence_edge_in_r2scan_ev": 1.24, "notes_on_hse06": ["Here the spin changes on the atoms beside the F, and hardly on the F itself."]}, {"charges": "+1/0", "above_valence_edge_in_hse06_ev": 1.8, "below_conduction_edge_in_hse06_ev": 2.97, "above_valence_edge_in_r2scan_ev": 1.2, "notes_on_hse06": ["Here a carrier lies mainly on the film's atoms beyond the defect's first neighbours at charge 0, in a trap that the film has anyway or that the defect made."]}, {"charges": "0/−1", "above_valence_edge_in_hse06_ev": null, "below_conduction_edge_in_hse06_ev": null, "notes_on_hse06": ["Here there is no value, as our model of point charges can't reliably place the carriers of charge −1."]}, {"charges": "+2/0", "above_valence_edge_in_hse06_ev": 1.9, "below_conduction_edge_in_hse06_ev": 2.87, "above_valence_edge_in_r2scan_ev": 1.22, "notes_on_hse06": ["Here a carrier lies mainly on the film's atoms beyond the defect's first neighbours at charge 0, in a trap that the film has anyway or that the defect made."]}], "vertical_levels": [{"from_charge": "+1", "to_charge": "+2", "above_valence_edge_in_hse06_ev": -0.62, "below_conduction_edge_in_hse06_ev": 5.4, "notes_on_hse06": ["Here it lies within the valence band."]}, {"from_charge": "+1", "to_charge": "0", "above_valence_edge_in_hse06_ev": 3.59, "below_conduction_edge_in_hse06_ev": 1.19}], "states_in_hse06": [{"charge": "+2", "unpaired_electrons": 0, "lowest_of_the_charges_tried_at_fermi_levels": "unknown, as one charge has no reliable energy", "formation_energy_in_hse06_ev": -5.2, "formation_energy_in_r2scan_ev": -3.93, "correction_included_in_hse06_ev": 1.1, "bonds_of_the_added_F": "Si at 1.74, Si at 1.76 Å", "unpaired_electrons_tried_in_either_method": [0], "starts": {"HSE06": 1, "r²SCAN": 7}, "largest_force_ev_per_angstrom": 0.029, "relaxed_positions_of_atoms_that_moved_over_0.15_angstrom": {"O49": [2.28, 10.47, 7.23], "O62": [4.78, 9.25, 7.39], "Si78": [3.67, 2.19, 8.09], "Si84": [5.01, 1.71, 5.43], "F110": [4.43, 0.61, 7.84]}}, {"charge": "+1", "unpaired_electrons": 1, "carriers": "on or beside the defect", "lowest_of_the_charges_tried_at_fermi_levels": "unknown, as one charge has no reliable energy", "formation_energy_in_hse06_ev": -3.2, "formation_energy_in_r2scan_ev": -2.69, "correction_included_in_hse06_ev": 0.25, "bonds_of_the_added_F": "Si at 1.59 Å", "atoms_with_most_spin": [{"atom": "Si87", "spin": 0.63, "from_the_added_atom_angstrom": 2.6, "bonds": "O at 1.59, O at 1.62, N at 1.76 Å"}], "unpaired_electrons_tried_in_either_method": [1], "starts": {"HSE06": 1, "r²SCAN": 13}, "largest_force_ev_per_angstrom": 0.047, "relaxed_positions_of_atoms_that_moved_over_0.15_angstrom": {"O49": [2.3, 10.51, 7.22], "O62": [4.82, 9.37, 7.42], "Si84": [4.99, 1.66, 5.49], "Si87": [3.63, 9.91, 6.52], "F110": [4.51, 0.68, 8.0]}}, {"charge": "0", "unpaired_electrons": 0, "carriers": "some trapped elsewhere in the film", "lowest_of_the_charges_tried_at_fermi_levels": "unknown, as one charge has no reliable energy", "formation_energy_in_hse06_ev": -1.4, "formation_energy_in_r2scan_ev": -1.49, "correction_included_in_hse06_ev": 0.01, "bonds_of_the_added_F": "Si at 1.59 Å", "trapped_pairs": [{"what": "a pair of electrons", "mainly_on": [{"atom": "Si87", "share": 0.33, "from_the_added_atom_angstrom": 2.7, "bonds": "O at 1.62, O at 1.65, N at 1.74 Å"}, {"atom": "Si72", "share": 0.18, "from_the_added_atom_angstrom": 4.5, "bonds": "N at 1.74, N at 1.81, N at 1.84, N at 2.02 Å"}, {"atom": "N37", "share": 0.12, "from_the_added_atom_angstrom": 2.9, "bonds": "Si at 1.65, Si at 1.74, Si at 1.74 Å"}]}], "other_minima": [{"uncorrected_energy_over_this_in_hse06_ev": 0.61, "unpaired_electrons": 0, "carriers": "on or beside the defect"}], "unpaired_electrons_tried_in_either_method": [0, 2], "starts": {"HSE06": 3, "r²SCAN": 18}, "largest_force_ev_per_angstrom": 0.011, "relaxed_positions_of_atoms_that_moved_over_0.15_angstrom": {"N23": [2.64, 9.31, 2.77], "N37": [4.31, 11.24, 5.45], "N38": [3.7, 0.61, 2.61], "O49": [2.29, 10.49, 7.17], "O62": [4.66, 9.25, 7.34], "Si72": [3.86, 10.27, 4.08], "Si84": [5.07, 1.73, 5.54], "Si87": [3.58, 9.93, 6.33], "F110": [4.55, 0.67, 8.03]}}, {"charge": "−1", "unpaired_electrons": 1, "carriers": "some trapped elsewhere in the film", "lowest_of_the_charges_tried_at_fermi_levels": "unknown, as one charge has no reliable energy", "bonds_of_the_added_F": "Si at 1.59 Å", "atoms_with_most_spin": [{"atom": "Si85", "spin": 0.51, "from_the_added_atom_angstrom": 5.9, "bonds": "N at 1.78, N at 1.79, N at 1.82, N at 1.96 Å"}, {"atom": "N2", "spin": 0.12, "from_the_added_atom_angstrom": 7.3, "bonds": "Si at 1.69, Si at 1.70, Si at 1.96 Å"}], "trapped_pairs": [{"what": "a pair of electrons", "mainly_on": [{"atom": "Si87", "share": 0.32, "from_the_added_atom_angstrom": 2.8, "bonds": "O at 1.62, O at 1.64, N at 1.74 Å"}, {"atom": "Si72", "share": 0.17, "from_the_added_atom_angstrom": 4.5, "bonds": "N at 1.75, N at 1.75, N at 1.82, N at 2.03 Å"}, {"atom": "N41", "share": 0.11, "from_the_added_atom_angstrom": 5.4, "bonds": "Si at 1.68, Si at 1.75, Si at 1.78 Å"}, {"atom": "N37", "share": 0.11, "from_the_added_atom_angstrom": 2.9, "bonds": "Si at 1.64, Si at 1.74, Si at 1.75 Å"}]}], "other_minima": [{"uncorrected_energy_over_this_in_hse06_ev": 0.79, "unpaired_electrons": 1, "carriers": "on or beside the defect"}], "unpaired_electrons_tried_in_either_method": [1], "starts": {"HSE06": 2, "r²SCAN": 18}, "largest_force_ev_per_angstrom": 0.014, "relaxed_positions_of_atoms_that_moved_over_0.15_angstrom": {"N1": [6.97, 7.99, 7.57], "N14": [7.03, 9.54, 5.12], "N17": [0.5, 8.79, 1.13], "N23": [2.59, 9.32, 2.75], "N37": [4.24, 11.26, 5.48], "N38": [3.64, 0.62, 2.62], "N41": [4.95, 9.12, 3.54], "O49": [2.26, 10.51, 7.23], "O55": [7.83, 10.6, 0.82], "O62": [4.6, 9.27, 7.37], "Si72": [3.76, 10.28, 4.11], "Si84": [5.07, 1.71, 5.54], "Si85": [6.7, 9.36, 3.34], "Si87": [3.52, 9.94, 6.36], "Si97": [5.72, 8.63, 8.4], "F110": [4.53, 0.68, 8.07]}}], "notes_on_the_results": {"warnings": ["In Si₃N₄, in both HSE06 and r²SCAN, a longer search lowered a few sites of defects in place of N by 2 eV or more, as the network rebonded about them, so these formation energies are the least settled."]}}